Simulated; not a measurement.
{"formula": "Tl4TeSe5", "space_group": "I4/m", "property": "optical response and colour of a metal", "method": {"name": "r²SCAN+rVV10", "program": "dft", "known_error": "In our tests on 21 metals, its reflectance near 633 nm missed the measured one by 4 percentage points in the median, but by 19 to 28 in copper, TiN and AuAl₂, and in an earlier test by 38 in VN."}, "notes": ["The spectrum is that of independent particles, without local fields or spin–orbit coupling. The free electrons' damping isn't calculated, but taken as 0.1 eV. The transitions between bands are smeared by 0.1 eV, and their lifetimes, which would smooth peaks and dips, are left out.", "A reflectance is a flat surface's at normal incidence, and the colour is that of its mirror reflection in daylight. They and ε are means over polarisations. The film is free-standing and has that mean ε, and the sunlight is AM1.5G. The sphere is far smaller than the wavelength, and a value for a range is a mean over photon energy.", "The lowest plasmon is taken as the first energy at which ε₁ rises through zero with an ε₂ under 2, or under 5 if that zero is sharp. The strongest peak of energy loss can lie far higher. Over 8 eV ε₁ often grazes zero, so the plasmon can be many eV wide, and another zero could have counted. Its energy hasn't been tested against measurement."], "structure": {"cell": {"a": 9.577, "c": 5.945}, "sites": [["Tl", "8h", 0.1964, 0.4083, 0], ["Te", "2a", 0, 0, 0], ["Se", "2b", 0, 0, 0.5], ["Se", "8h", 0.0987, 0.7192, 0]], "relaxed_in": "r²SCAN+rVV10", "starting_structure": "a calculated one from the Alexandria database"}, "values": {"unscreened_plasma_energy_of_free_electrons_eV": 3.9, "least_unscreened_plasma_energy_over_polarisations_eV": 2.99, "polarisation_of_plasmon_and_onset": "along c", "lowest_plasmon_eV": 13.98, "interband_onset_eV": null, "reflectance_percent": {"450 nm": 58, "550 nm": 67, "633 nm": 67, "650 nm": 66}, "permittivity_at_633_nm": {"ε1": -9.0, "ε2": 29}, "interband_ε2": {"0.5 eV": 65, "0.75 eV": 27, "1 eV": 19, "1.25 eV": 16, "1.5 eV": 27, "2 eV": 27, "3 eV": 10, "5 eV": 5.9}, "plasmonic_quality_−ε1/ε2_at_633_nm": 0.31, "colour_CIELAB": {"L*": 85, "a*": 0, "b*": 7, "C*": 7}, "sunlight_absorbed_by_an_opaque_piece_percent": 38, "daylight_through_a_10_nm_film_percent": 24, "width_of_hyperbolic_range_eV": 0.26, "absorption_of_a_small_sphere_in_water_um2_per_um3": {"400 to 700 nm": 19, "700 to 1350 nm": 3.8}, "mean_interband_ε2_from_800_to_2500_nm": 25}, "ground_state": {"method": "r²SCAN+rVV10", "program": "dft", "energy_above_hull_meV_per_atom": 41, "magnetic_order": "none"}, "notes_on_the_results": {"notes": ["The free electrons' plasma energy is 3.90 eV (3.0 across c and 5.3 along c). The plasmon is given for light polarised along c, where the crystal conducts best. That polarisation's ε₁ first rises through zero at 4.08 eV, but with an ε₂ of 4.7 that is too damped to count as a plasmon. With such a loss a zero counts only if its width is under a fifth of its energy, and this one's width is 1.97 eV. The lowest zero that is sharp, or has little loss, is the plasmon at 13.98 eV.", "Up to 8 eV, the mean ε₂ of the transitions between bands has a local peak of 31 at 1.8 eV. For light polarised along c, the ε₂ of the transitions between bands is already over 1 at 0.3 eV, the lowest energy that is looked at, so no onset is given. A clear window, in which it stays under 1 just above the plasmon, is looked for only where the plasmon lies under 5 eV.", "At 633 nm, depending on the polarisation, it reflects 64% across c and 73% along c, a contrast of 8 points by the unrounded values.", "The absorption of a small sphere of it in water has no strong, clear peak between 0.5 and 5 eV, but rises to 84 μm² per μm³ by 5 eV. The sphere's plasmon needs ε₁ near −3.5 and a small ε₂.", "From 1.12 eV to 1.38 eV the crystal is hyperbolic: ε₁ is negative for one polarisation and positive for another, and in both larger in size than ε₂. The loss matters least at 1.28 eV, where ε is 21 + 14i across c and −26 + 22i along c. Its lower end is set by the positive ε₁, and just beyond it ε is 12 + 12i across c. Its upper end is set by the negative ε₁, and just beyond it ε is −19 + 19i along c."]}, "run_times": {"this_property": ["r²SCAN+rVV10 single point with independent-particle optics (10 atoms, 256 k-points, 128-point k-mesh for the optics, 150 bands, k·p interpolation between the k-points): 62 s on 16 vCPUs (Intel Xeon)."]}}